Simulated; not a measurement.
{"material": "amorphous SiO₂/largely crystalline HfO₂ with an oxide layer of 75% Ca and 25% Sn", "family": "dipole layers between amorphous silica and largely crystalline hafnia", "design": {"dopant": "Sn", "codopant": "Ca", "share": 75}, "added_cations_1e14_per_cm2": {"Ca": 5.44, "Sn": 1.81}, "method": "Learned potentials made this structure. NEP89 quenched the two films, and PET-MAD relaxed them, and then, with every mass set to 25 u, melted the middle of the stack at 5000 K, held it at 3200 K for 4.5 ps, cooled it to 1400 K in 9 ps and then to 100 K, and relaxed it. r²SCAN at 500 eV (PAW, Γ point, dipole correction) then relaxed it for up to 12 steps, towards 0.12 eV/Å. Atoms tagged 0 stayed where the potentials put them, and those tagged 2 moved as one body. The undoped stacks' and crystalline oxides' values were calculated beforehand in the DFT code, with the same PAW files. A threshold shift is the vacuum step of a blank, which is the same stack with a layer of HfO₂, less this stack's.", "check_against_measurements": "This method missed its check: for six elements, differences between mean shifts were 0.32 V off, where 0.25 was allowed and predicting no change gives 0.44. That supports a large change's direction, and not its size. The other quantities are unchecked. No measured shift was compared for Ca. No measured shift was compared for Sn.", "limits": "There is no silicon channel, gate metal or fixed charge, and the layer was put at the interface by hand. The potentials have no explicit long-range electrostatics. PET-MAD's energies favour large dipoles more than r²SCAN's do, so it probably exaggerates differences between layers. The slab's free faces can set its gap. The melt's height is fixed by an assumed volume for each oxide, which the added thickness mostly repeats.", "note": "This is one small glass. Its step scatters from glass to glass by 0.6 to 1.2 V, depending on the layer, so only the mean of many is a prediction. A state's shares are as the DFT code divides it among the atoms, and another division would give other shares.", "zero_of_the_shifts": "The blank only adds HfO₂ to HfO₂, which should shift nothing, yet its vacuum step lies 0.26 ± 0.05 V from that of the stack with no layer, for an unknown cause. So the zero of these shifts is unsure by about that much, and those from the blank were mostly more negative than the measured ones.", "threshold_shift_of_all_cells_V": {"mean": -0.666, "standard_error": 0.08, "cells": 123, "mean_from_the_stack_with_no_layer": -0.394}, "r2SCAN": {"vacuum_step_hafnia_less_silica_eV": 0.848, "slab_gap_eV": 2.323, "highest_filled_state_shares": {"O": 0.94, "Si": 0.0, "Hf": 0.06, "Sn": 0.0, "Ca": 0.0}, "lowest_empty_state_shares": {"O": 0.57, "Si": 0.03, "Hf": 0.03, "Sn": 0.35, "Ca": 0.03}, "threshold_shift_V": -1.732, "largest_force_left_eV_per_angstrom": 0.119, "dopants": {"Ca": {"effective_coordination_number": 4.4, "oxygen_bond_angstrom": 2.317, "share_of_its_oxygens_on_Si": 0.71, "share_of_its_oxygens_on_Hf": 0.38}, "Sn": {"effective_coordination_number": 4.35, "oxygen_bond_angstrom": 1.995, "share_of_its_oxygens_on_Si": 0.62, "share_of_its_oxygens_on_Hf": 0.25}}, "Si_O_Si_bridges": 39, "oxygens_on_one_Si": 18, "O_O_bonds": 0}, "structure_from_the_learned_potentials": {"cell_angstrom": [10.5, 10.5, 29.0], "elements": "O Si O O O O Si O O O Si O O Si O O Si Si Si O O Si O O O Si Si O Si O O O Si O O Si Si O O Si O Si O Si O O O O Si Si O O Si O O Si O O Si O O O O O O O Si O O O Si O O O Hf O O O O O Hf O O Hf O O Hf O O O Hf O O O Hf O O O Hf O Hf O O O O O O O O O O O Hf O O Hf Hf Hf O O Hf O O Hf Hf Hf Hf Hf Hf Hf O O O Hf Hf Hf O O O O O O Hf O O Sn Ca O Ca O O O Ca O O Ca Ca O O Sn Ca O", "tags": "010010001011001101110100101100110100100110001000000100100001011101101111112212221112112212212112212111222112122222112122222121222111111121111212111111111111111111", "positions_angstrom": [[7.891, 5.193, 6.466], [9.213, 3.035, 9.773], [6.822, 0.282, 8.195], [1.609, 0.13, 8.146], [2.004, 1.709, 10.311], [0.536, 1.276, 6.024], [8.693, 3.921, 7.13], [8.406, 7.182, 8.167], [3.84, 8.395, 12.834], [0.491, 7.145, 8.059], [8.904, 5.351, 11.428], [7.884, 2.083, 9.956], [2.058, 3.404, 5.516], [9.74, 7.282, 9.106], [9.82, 6.184, 10.311], [7.102, 8.86, 9.968], [4.563, 2.6, 8.404], [3.972, 6.853, 13.396], [3.193, 1.268, 14.761], [7.324, 5.434, 11.117], [5.439, 8.671, 7.899], [8.475, 2.628, 16.719], [3.94, 5.146, 5.377], [1.858, 6.798, 5.786], [2.464, 4.6, 9.701], [4.308, 0.776, 6.076], [5.73, 5.16, 11.408], [2.712, 5.946, 13.172], [6.03, 9.64, 9.049], [7.02, 7.79, 5.993], [4.166, 6.889, 14.983], [3.171, 0.239, 13.462], [7.302, 1.797, 8.462], [9.656, 8.694, 9.991], [4.41, 7.724, 5.631], [0.564, 7.515, 6.463], [8.352, 9.058, 10.985], [9.622, 7.086, 5.835], [4.414, 2.258, 5.327], [2.784, 3.19, 10.563], [9.84, 3.147, 16.02], [1.221, 1.483, 8.948], [6.127, 2.892, 8.502], [3.434, 6.524, 6.113], [6.418, 5.682, 16.177], [3.928, 3.719, 7.45], [5.436, 10.142, 5.718], [4.317, 1.161, 7.667], [8.194, 6.815, 6.586], [3.628, 3.622, 5.861], [8.135, 2.38, 7.178], [4.702, 1.903, 14.704], [0.884, 2.815, 6.445], [3.536, 6.479, 7.723], [10.169, 1.805, 9.309], [1.424, 10.497, 6.524], [8.848, 4.271, 8.69], [2.868, 0.084, 5.788], [5.616, 8.594, 6.282], [9.543, 3.812, 11.118], [0.703, 9.109, 6.205], [8.22, 8.037, 12.265], [2.544, 3.54, 12.057], [4.931, 10.275, 10.03], [10.112, 3.799, 6.356], [4.198, 2.653, 9.968], [3.418, 5.982, 9.337], [1.507, 2.741, 7.961], [4.874, 5.553, 10.048], [8.214, 10.468, 11.82], [4.43, 9.708, 13.642], [2.733, 7.154, 10.189], [5.729, 10.18, 12.804], [6.7, 8.694, 19.475], [10.156, 0.715, 22.144], [8.408, 10.099, 21.857], [8.202, 3.782, 17.849], [6.656, 9.777, 23.669], [8.407, 7.375, 21.665], [8.404, 2.126, 21.657], [1.08, 2.108, 16.337], [4.705, 8.841, 17.641], [8.196, 6.394, 17.996], [4.905, 8.63, 23.246], [10.211, 6.375, 20.041], [10.108, 0.918, 19.988], [1.405, 8.631, 23.25], [1.405, 4.853, 21.859], [3.207, 8.785, 19.744], [4.905, 10.1, 21.854], [8.405, 3.377, 23.243], [6.649, 3.576, 19.741], [8.406, 4.85, 21.857], [1.498, 9.198, 18.007], [8.302, 7.54, 19.581], [3.157, 2.084, 23.613], [3.16, 7.336, 23.622], [2.801, 0.626, 16.165], [6.656, 5.964, 22.148], [3.369, 0.944, 19.878], [10.314, 10.418, 18.14], [1.66, 3.67, 17.687], [4.903, 4.852, 21.858], [6.652, 7.336, 23.617], [6.655, 2.085, 23.611], [3.145, 6.238, 20.042], [1.433, 1.214, 18.19], [4.902, 7.377, 21.662], [10.124, 3.482, 19.656], [4.903, 2.126, 21.657], [10.152, 2.083, 23.616], [1.405, 10.101, 21.856], [3.155, 0.715, 22.142], [1.402, 7.379, 21.667], [4.839, 3.826, 17.977], [6.561, 5.062, 18.217], [8.407, 8.629, 23.248], [3.172, 4.983, 18.436], [3.154, 9.777, 23.669], [1.402, 2.128, 21.659], [4.904, 3.377, 23.243], [10.157, 9.776, 23.673], [10.153, 7.334, 23.625], [1.384, 7.63, 19.439], [10.155, 5.967, 22.151], [1.36, 2.563, 19.647], [1.404, 3.379, 23.245], [6.657, 0.714, 22.142], [3.154, 5.967, 22.15], [8.312, 2.386, 19.619], [9.825, 8.709, 19.042], [3.131, 3.546, 19.868], [6.676, 1.107, 20.044], [5.504, 7.521, 16.239], [4.955, 7.755, 19.554], [5.012, 2.311, 19.48], [6.655, 4.525, 23.671], [6.534, 6.178, 20.009], [7.004, 7.877, 14.819], [1.633, 6.329, 17.978], [4.83, 6.391, 17.997], [10.155, 4.524, 23.673], [3.265, 10.203, 18.207], [3.153, 4.525, 23.673], [9.45, 5.596, 12.884], [5.981, 0.945, 15.984], [6.084, 1.489, 11.483], [10.495, 0.485, 16.225], [10.164, 5.11, 18.071], [5.578, 3.694, 12.052], [7.132, 2.583, 15.845], [8.605, 1.351, 17.788], [3.878, 3.957, 13.781], [7.58, 0.134, 15.11], [4.912, 9.581, 15.169], [1.217, 5.466, 11.773], [7.711, 5.832, 14.41], [5.035, 1.055, 17.725], [5.307, 6.164, 12.678], [7.483, 9.401, 13.602], [3.093, 9.248, 10.668], [2.178, 2.526, 14.632]]}, "structure_after_r2SCAN": {"cell_angstrom": [10.5, 10.5, 29.0], "elements": "O Si O O O O Si O O O Si O O Si O O Si Si Si O O Si O O O Si Si O Si O O O Si O O Si Si O O Si O Si O Si O O O O Si Si O O Si O O Si O O Si O O O O O O O Si O O O Si O O O Hf O O O O O Hf O O Hf O O Hf O O O Hf O O O Hf O O O Hf O Hf O O O O O O O O O O O Hf O O Hf Hf Hf O O Hf O O Hf Hf Hf Hf Hf Hf Hf O O O Hf Hf Hf O O O O O O Hf O O Sn Ca O Ca O O O Ca O O Ca Ca O O Sn Ca O", "tags": "010010001011001101110100101100110100100110001000000100100001011101101111112212221112112212212112212111222112122222112122222121222111111121111212111111111111111111", "positions_angstrom": [[7.891, 5.193, 6.466], [9.211, 3.06, 9.807], [6.822, 0.282, 8.195], [1.609, 0.13, 8.146], [1.973, 1.797, 10.324], [0.536, 1.276, 6.024], [8.693, 3.921, 7.13], [8.406, 7.182, 8.167], [3.914, 8.568, 12.773], [0.491, 7.145, 8.059], [8.986, 5.445, 11.482], [7.88, 2.105, 9.953], [2.058, 3.404, 5.516], [9.74, 7.282, 9.106], [9.908, 6.22, 10.316], [7.166, 8.932, 9.947], [4.563, 2.6, 8.404], [4.102, 7.033, 13.351], [3.954, 1.53, 14.628], [7.44, 5.616, 11.046], [5.439, 8.671, 7.899], [9.324, 3.075, 16.589], [3.94, 5.146, 5.377], [1.858, 6.798, 5.786], [2.521, 4.615, 9.639], [4.308, 0.776, 6.076], [5.846, 5.314, 11.236], [2.774, 6.187, 13.308], [6.03, 9.64, 9.049], [7.02, 7.79, 5.993], [4.692, 6.925, 14.833], [3.785, 0.548, 13.314], [7.302, 1.797, 8.462], [9.731, 8.742, 9.86], [4.41, 7.724, 5.631], [0.564, 7.515, 6.463], [8.482, 9.14, 10.888], [9.622, 7.086, 5.835], [4.414, 2.258, 5.327], [2.817, 3.244, 10.557], [10.686, 3.634, 15.91], [1.221, 1.483, 8.948], [6.127, 2.892, 8.502], [3.434, 6.524, 6.113], [7.056, 6.002, 16.071], [3.928, 3.719, 7.45], [5.436, 10.142, 5.718], [4.317, 1.161, 7.667], [8.194, 6.815, 6.586], [3.628, 3.622, 5.861], [8.135, 2.38, 7.178], [5.465, 2.154, 14.448], [0.884, 2.815, 6.445], [3.536, 6.479, 7.723], [10.167, 1.828, 9.307], [1.424, 10.497, 6.524], [8.848, 4.271, 8.69], [2.868, 0.084, 5.788], [5.616, 8.594, 6.282], [9.506, 3.859, 11.15], [0.703, 9.109, 6.205], [8.419, 8.118, 12.155], [2.694, 3.727, 12.03], [4.901, 10.246, 9.997], [10.112, 3.799, 6.356], [4.199, 2.632, 9.962], [3.473, 5.981, 9.314], [1.507, 2.741, 7.961], [4.992, 5.59, 9.847], [8.554, 10.551, 11.698], [4.806, 9.772, 13.454], [2.799, 7.123, 10.222], [6.099, 10.081, 12.547], [7.558, 9.138, 19.306], [11.005, 1.193, 22.01], [9.258, 10.577, 21.723], [9.006, 4.235, 17.685], [7.506, 10.255, 23.535], [9.256, 7.853, 21.531], [9.253, 2.604, 21.524], [1.889, 2.521, 16.239], [5.495, 9.25, 17.474], [9.048, 6.823, 17.717], [5.754, 9.107, 23.112], [11.044, 6.828, 19.886], [10.95, 1.362, 19.846], [2.254, 9.109, 23.116], [2.254, 5.33, 21.726], [4.067, 9.254, 19.634], [5.754, 10.578, 21.72], [9.254, 3.854, 23.11], [7.496, 4.042, 19.618], [9.255, 5.328, 21.723], [2.315, 9.625, 17.925], [9.132, 7.942, 19.407], [4.006, 2.562, 23.479], [4.009, 7.813, 23.488], [3.644, 0.939, 16.06], [7.505, 6.442, 22.014], [4.191, 1.426, 19.741], [11.13, 10.845, 18.037], [2.507, 4.089, 17.551], [5.752, 5.33, 21.724], [7.501, 7.814, 23.483], [7.504, 2.562, 23.477], [3.961, 6.71, 19.91], [2.273, 1.623, 18.052], [5.751, 7.854, 21.528], [10.971, 3.906, 19.507], [5.752, 2.604, 21.523], [11.001, 2.561, 23.482], [2.254, 10.579, 21.723], [4.004, 1.193, 22.008], [2.251, 7.856, 21.533], [5.662, 4.241, 17.876], [7.353, 5.494, 18.093], [9.256, 9.106, 23.114], [3.992, 5.418, 18.334], [4.003, 10.255, 23.536], [2.251, 2.606, 21.526], [5.753, 3.854, 23.109], [11.006, 10.253, 23.539], [11.002, 7.811, 23.492], [2.241, 8.057, 19.328], [11.004, 6.444, 22.017], [2.218, 2.981, 19.519], [2.253, 3.857, 23.112], [7.506, 1.191, 22.008], [4.003, 6.445, 22.016], [9.141, 2.84, 19.5], [10.606, 9.144, 18.873], [3.952, 4.016, 19.772], [7.514, 1.57, 19.891], [6.036, 7.809, 16.043], [5.814, 8.224, 19.421], [5.849, 2.769, 19.394], [7.504, 5.003, 23.537], [7.396, 6.638, 19.84], [7.75, 8.211, 14.923], [2.471, 6.769, 17.849], [5.607, 6.812, 17.9], [11.004, 5.002, 23.539], [4.083, 10.626, 18.099], [4.002, 5.003, 23.539], [9.639, 5.713, 12.894], [6.773, 1.513, 15.879], [6.194, 1.662, 11.631], [11.283, 0.927, 16.106], [11.034, 5.525, 17.985], [5.71, 3.846, 11.869], [8.028, 3.018, 15.641], [9.421, 1.802, 17.643], [4.279, 4.294, 13.622], [8.008, 0.544, 14.732], [5.35, 9.516, 14.906], [1.375, 5.622, 11.806], [8.904, 6.299, 15.074], [5.846, 1.508, 17.591], [5.231, 6.326, 12.373], [7.846, 9.558, 13.491], [3.102, 9.248, 10.644], [2.938, 2.789, 14.524]]}, "run_times": ["melt and quench of 2 cells with the learned potential PET-MAD, 64 runs (162 atoms): 1,901 to 6,134 s each on 4 vCPUs (AMD EPYC, Intel Xeon).", "r²SCAN relaxation, 128 runs (162 atoms): 123 to 1,045 s each on 16 vCPUs (AMD EPYC, Intel Xeon).", "HSE06 single point, 4 runs (162 atoms): 644 to 1,051 s each on 16 vCPUs (Intel Xeon)."]}